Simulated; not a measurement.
{"formula": "Sr2Ni3AuSb4", "space_group": "P-4m2", "property": "relaxed structure and formation energy", "method": {"name": "r²SCAN", "program": "dft", "known_error": "On compounds other than oxides and halides in our tests, it missed measured formation enthalpies by 0.06 eV per atom and volumes by 1.6% on average. Its competing phases and elements may have used any of our builds. Put on one zero, their energies agreed within 0.13 meV per atom in nine of ten, but about one magnetic run in fifty ended in another state."}, "notes": ["A learned potential took the relaxation's first steps, and DFT finished it. No distortion of lower symmetry was looked for, except any that an order of spins or orbitals brings, so the crystal may be unstable against one.", "The values with spin–orbit coupling rest on a further run, with no atom moved. All the others leave it out.", "The hull is built from a list of measured and predicted phases of these elements, in the same method. Most of those were relaxed by a learned potential and then loosely by DFT, which in a few left the potential's cell as it was.", "In our tests the cohesive energies of 22 transition metals missed by 0.4 eV per atom on average, and a compound carries its elements' errors in proportion.", "The states at the Fermi level are averaged over about 0.1 eV.", "A label such as Ni1 counts that element's sites, in the structure's order.", "Our list of phases has no other structure of this formula, so none was compared."], "structure": {"cell": {"a": 4.571, "c": 10.407}, "sites": [["Sr", "2g", 0, 0.5, 0.2473], ["Ni", "1a", 0, 0, 0], ["Ni", "2g", 0, 0.5, 0.615], ["Au", "1b", 0.5, 0.5, 0], ["Sb", "1c", 0.5, 0.5, 0.5], ["Sb", "1d", 0, 0, 0.5], ["Sb", "2g", 0, 0.5, 0.8583]], "relaxed_in": "r²SCAN", "before_relaxation": {"source": "a calculated one from the Alexandria database", "space_group": "P-4m2", "cell": {"a": 4.614, "c": 10.461}, "sites": [["Sr", "2g", 0, 0.5, 0.2468], ["Ni", "1a", 0, 0, 0], ["Ni", "2g", 0, 0.5, 0.6156], ["Au", "1b", 0.5, 0.5, 0], ["Sb", "1c", 0.5, 0.5, 0.5], ["Sb", "1d", 0, 0, 0.5], ["Sb", "2g", 0, 0.5, 0.8582]]}}, "values": {"formation_energy_eV_per_atom": -0.571, "energy_above_hull_meV_per_atom": 72, "cohesive_energy_eV_per_atom": 3.69, "band_gap_eV": 0.0, "states_at_fermi_level_per_eV_per_atom": 0.44, "unenhanced_sommerfeld_coefficient_mJ_per_K2_per_mol_of_atoms": 1.03, "density_g_per_cm3": 7.91, "volume_Å3_per_atom": 21.74, "magnetic_order": "none", "formation_energy_with_spin_orbit_eV_per_atom": -0.572, "band_gap_with_spin_orbit_eV": 0.0, "states_at_fermi_level_with_spin_orbit_per_eV_per_atom": 0.44, "dimensions_of_bonding": 3, "is_polar": false, "nearest_neighbours_Å": {"Ni–Sb": 2.53, "Au–Sb": 2.72, "Sr–Sb": 3.41}, "neighbours": {"Sr": "8 Sb (4 at 3.41 and 4 at 3.48 Å), 6 Ni (2 at 3.44 and 4 at 3.54 Å) and 2 Au at 3.44 Å [1 more Sb at 4.05 Å]", "Ni1": "4 Sb at 2.72 Å, 4 Au at 3.23 Å and 4 Sr at 3.44 Å", "Ni2": "5 Sb (1 at 2.53 and 4 at 2.58 Å) and 4 Sr at 3.54 Å", "Au": "4 Sb at 2.72 Å, 4 Ni at 3.23 Å and 4 Sr at 3.44 Å", "Sb1 and Sb2": "4 Ni at 2.58 Å, 4 Sb at 3.23 Å and 4 Sr at 3.48 Å", "Sb3": "3 Ni (1 at 2.53 and 2 at 2.72 Å), 2 Au at 2.72 Å and 4 Sr at 3.41 Å [1 more Sr at 4.05 Å]"}, "lowest_mixture_of_other_formulas": [{"formula": "NiSb", "space_group": "P6_3/mmc", "share_of_atoms": 0.44, "formation_energy_eV_per_atom": -0.255, "structure_is_from": "the Materials Project"}, {"formula": "SrAuSb", "space_group": "P6_3/mmc", "share_of_atoms": 0.3, "formation_energy_eV_per_atom": -1.019}, {"formula": "Sr5Sb4", "space_group": "Cmce", "share_of_atoms": 0.18, "formation_energy_eV_per_atom": -1.251, "structure_is_by_analogy": true}, {"formula": "Ni", "share_of_atoms": 0.08}], "energy_above_that_mixture_meV_per_atom": 72}, "notes_on_the_results": {"notes": ["The formation energy is relative to fcc Sr (ferromagnetic in r²SCAN, unlike the real metal; the moments lower that metal by about 8 meV per Sr atom), ferromagnetic fcc Ni, fcc Au and rhombohedral Sb.", "No lower state came from starting with parallel or opposed spins."]}, "run_times": {"relaxation_and_ground_state": ["The learned potential PET-OMat, first guess at the structure, which DFT may not use (10 atoms): 8 s on 4 vCPUs (Intel Xeon).", "r²SCAN single point, 8 runs: from 14 s (10 atoms, 144 k-points, light settings) to 71 s (20 atoms, 72 k-points, spin-polarised, light settings) on 4 vCPUs (Intel Xeon), summing to 4.7 min.", "r²SCAN single point (20 atoms, 72 k-points, spin-polarised, light settings): 25 s on 16 vCPUs (AMD EPYC).", "r²SCAN relaxation (10 atoms, 192 k-points, 5 steps): 12 s on 16 vCPUs (AMD EPYC).", "r²SCAN single point with band energies (10 atoms, 196 k-points, bands at 121 k-points): 13 s on 16 vCPUs (AMD EPYC).", "r²SCAN single point with density of states (10 atoms, 147 k-points, 1,176-point k-mesh for the density of states): 15 s on 16 vCPUs (AMD EPYC).", "r²SCAN+SOC single point with density of states (10 atoms, 147 k-points, 1,176-point k-mesh for the density of states): 48 s on 16 vCPUs (AMD EPYC).", "Together these used 49 vCPU-minutes."]}}